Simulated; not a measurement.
{"formula": "Ti2MoPd", "space_group": "Fm-3m", "property": "optical response and colour of a metal", "method": {"name": "r²SCAN", "program": "dft", "known_error": "In our tests on 21 metals, its reflectance near 633 nm missed the measured one by 4 percentage points in the median, but by 19 to 28 in copper, TiN and AuAl₂, and in an earlier test by 38 in VN."}, "notes": ["The spectrum is that of independent particles, without local fields or spin–orbit coupling. The free electrons' damping isn't calculated, but taken as 0.1 eV. The transitions between bands are smeared by 0.1 eV, and their lifetimes, which would smooth peaks and dips, are left out.", "A reflectance is a flat surface's at normal incidence, and the colour is that of its mirror reflection in daylight. They and ε are means over polarisations. The film is free-standing and has that mean ε, and the sunlight is AM1.5G. The sphere is far smaller than the wavelength, and a value for a range is a mean over photon energy. The dip is the lowest clear local minimum from 390 to 750 nm, and its place is only rough.", "The lowest plasmon is taken as the first energy at which ε₁ rises through zero with an ε₂ under 2, or under 5 if that zero is sharp. The strongest peak of energy loss can lie far higher. Over 8 eV ε₁ often grazes zero, so the plasmon can be many eV wide, and another zero could have counted. Its energy hasn't been tested against measurement."], "values": {"unscreened_plasma_energy_of_free_electrons_eV": 3.59, "lowest_plasmon_eV": 10.23, "interband_onset_eV": null, "reflectance_percent": {"450 nm": 65, "550 nm": 59, "633 nm": 56, "650 nm": 57}, "permittivity_at_633_nm": {"ε1": 3.4, "ε2": 26}, "dip_in_reflectance": {"wavelength_nm": 600, "reflectance_percent": 54}, "interband_ε2": {"0.5 eV": 78, "0.75 eV": 68, "1 eV": 65, "1.25 eV": 47, "1.5 eV": 40, "2 eV": 25, "3 eV": 21, "5 eV": 9.9}, "colour_CIELAB": {"L*": 81, "a*": -4, "b*": -6, "C*": 7}, "sunlight_absorbed_by_an_opaque_piece_percent": 36, "daylight_through_a_10_nm_film_percent": 12, "absorption_of_a_small_sphere_in_water_um2_per_um3": {"400 to 700 nm": 8.8, "700 to 1350 nm": 3.4}, "mean_interband_ε2_from_800_to_2500_nm": 59}, "structure": {"cell": {"a": 6.265}, "sites": [["Ti", "8c", 0.25, 0.25, 0.25], ["Mo", "4a", 0, 0, 0], ["Pd", "4b", 0.5, 0.5, 0.5]], "relaxed_in": "r²SCAN", "starting_structure": "a calculated one from the Open Quantum Materials Database"}, "ground_state": {"method": "r²SCAN", "program": "dft", "energy_above_hull_meV_per_atom": 33, "magnetic_order": "none"}, "notes_on_the_results": {"notes": ["The mean ε₁ first rises through zero at 0.45 eV, but with an ε₂ of 93 that is too damped to count as a plasmon. The lowest zero that is sharp, or has little loss, is the plasmon at 10.23 eV.", "Up to 8 eV, the mean ε₂ of the transitions between bands has a local peak of 45 at 2.4 eV. It is already over 1 at 0.3 eV, the lowest energy that is looked at, so no onset is given. A clear window, in which it stays under 1 just above the plasmon, is looked for only where the plasmon lies under 5 eV.", "Between 0.5 and 5 eV, a small sphere of it in water absorbs with its most prominent peak at 3.00 eV, where its cross-section for each volume is 15 μm² per μm³ and ε is −5.3 + 21i. By 5 eV that cross-section has risen further, to 51. The sphere's plasmon needs ε₁ near −3.5 and a small ε₂.", "The remaining notes are on the crystal's structure and ground state.", "The crystal lies 33 meV per atom above another structure of this formula, one from OQMD in space group P4/mmm."]}, "run_times": {"this_property": ["r²SCAN single point with independent-particle optics (4 atoms, 1,024 k-points, 70 bands, k·p interpolation between the k-points): 13 s on 4 vCPUs (AMD EPYC)."]}}